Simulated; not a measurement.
{"formula": "CsTlHfF6", "space_group": "P312", "property": "orbital make-up of the electronic states", "method": {"name": "r²SCAN, with Löwdin's projections of the states", "program": "our DFT code", "known_error": "In our tests on 61 crystals, our DFT code and VASP agreed within 0.05 eV on a centre and 1 point on a share nine times in ten, but another choice of orbitals often changes a share by 10 to 60% of itself, and typically moves a centre by 0.1 eV, or by 0.3 for an early metal's d and 0.7 for a metal's p."}, "notes": ["Our DFT code projects the states on free atoms' orbitals, made orthogonal by Löwdin's method, and our own script averages over energy, so counts and shares are approximate.", "A shell's centre is the mean energy of the middle 80% of its filled states, over all its element's atoms, and its marks are the means around their 10% and 90% points. Its count includes its share of the bonds, so a formally empty shell has one too.", "What a shell has below the lowest energy that is counted, as in the 2s bands of N, O and F, is left out, so its count can be short.", "Energies are from the valence-band top, and states are counted down to −12 eV, or −17 for Cs 5p and Tl 6s. A shell may have gaps between its marks, so its centre is a mean and needn't be a level. Weight in a distant band can pull a mark far out, and the centre too.", "The shares of the highest filled and the lowest empty state are means over any states that are degenerate with them. Those within 0.3 eV can differ, since a flatter band nearby can outweigh that state.", "The rest of the states lies in shells that aren't named, such as most elements' outer s, or in no orbital, as between the atoms. Most metals' empty p shells aren't projected on, so their neighbours' counts and shares take in part of that weight.", "The empty d shell of Cs isn't projected on, so the other atoms' shares take in part of that weight.", "These states are calculated without spin–orbit coupling, which would split Cs 5p, Hf 5d and Tl 6p.", "The remaining notes are on the crystal's structure and ground state.", "The gap of a halide in r²SCAN is typically 25 to 35% too narrow, by our tests.", "With spin–orbit coupling a gap in r²SCAN is usually too narrow, so it needn't be nearer the real one than the gap without."], "values": {"filled_shells": {"Cs 5p": {"electrons_per_atom": 6.0, "centre_eV": -5.27, "lower_mark_eV": -5.3, "upper_mark_eV": -4.2}, "Tl 6s": {"electrons_per_atom": 1.9, "centre_eV": -1.44, "lower_mark_eV": -3.9, "upper_mark_eV": 0.0}, "Tl 6p": {"electrons_per_atom": 0.3, "centre_eV": -2.69, "lower_mark_eV": -4.4, "upper_mark_eV": -1.8}, "Hf 5d": {"electrons_per_atom": 1.5, "centre_eV": -3.32, "lower_mark_eV": -3.9, "upper_mark_eV": -2.7}, "F 2p": {"electrons_per_atom": 5.6, "centre_eV": -2.31, "lower_mark_eV": -3.6, "upper_mark_eV": -1.5}}, "shares_within_0.3_eV_of_the_valence_band_top_percent": {"Tl 6s": 56, "F 2p": 40, "Hf 5d": 1, "the rest": 3}, "shares_within_0.3_eV_of_the_conduction_band_bottom_percent": {"Tl 6p": 83, "F 2p": 4, "Hf 5d": 1, "the rest": 12}, "shares_of_the_highest_filled_state_percent": {"Tl 6s": 57, "F 2p": 41, "Hf 5d": 1, "the rest": 1}, "shares_of_the_lowest_empty_state_percent": {"Tl 6p": 76, "F 2p": 5, "the rest": 19}}, "structure": {"cell": {"a": 6.631, "c": 5.589}, "sites": [["Cs", "1a", 0, 0, 0], ["Tl", "1d", "1/3", "2/3", 0.5], ["Hf", "1f", "2/3", "1/3", 0.5], ["F", "6l", 0.4174, 0.0812, 0.7015]], "relaxed_in": "r²SCAN", "starting_structure": "a calculated one from the Alexandria database"}, "ground_state": {"method": "r²SCAN", "program": "our DFT code", "energy_above_hull_meV_per_atom": 47, "magnetic_order": "none"}, "notes_on_the_results": {"notes": ["The highest energy at which Cs 5p holds most of the states is −5.17 eV, and the next band begins 1.15 eV above that."]}, "run_times": {"this_property": ["Our DFT code, r²SCAN single point with density of states (9 atoms, 5×5×5 k-mesh, 10×10×10 k-mesh for the density of states): 24 s on 16 vCPUs (Intel Xeon)."]}}